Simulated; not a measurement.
{"subject": "Segregation of W in place of Ni to the Σ5 (210)[001] symmetric tilt boundary of NiAl (CsCl type)", "series": ["Guests in place of Ni at the Σ5 (210)[001] symmetric tilt boundary of NiAl (CsCl type), in which the guest changes", "W in place of Ni at the grain boundaries of NiAl (CsCl type), in which the boundary changes"], "method": "Plane-wave PAW r²SCAN, at a cutoff of 480 eV, with no spin–orbit coupling, zero-point energy or entropy. The periodic cell has 176 sites and one guest for every 0.73 nm² of the boundary, 8.6 Å from its images. Its size is fixed, and its second boundary, whose atoms are held, is 14.4 Å away. The learned potential PET-MAD proposed forms at the boundary from 39 starts. r²SCAN relaxed 5 of those forms, mostly the likeliest to be lowest. The perfect crystal, in a cell of 128 sites, was searched likewise. Throughout, the perfect crystal included, the guest replaces one Ni atom. It may prefer another sort of site, which isn't compared here. A guest beside a vacancy wasn't tried, and a large one may lie lower there. Relaxations ran to 0.015 eV/Å, looser than the program's default, on 5 k-points with a Gaussian smearing of 0.25 eV. Each energy is a single point on 27 k-points, at a smearing of 0.15 eV, with a search for lower electronic states, extrapolated to no smearing. In those the program solves a few k-points and interpolates to the rest, which isn't its default, and the search's trials take a coarser mesh. The other cells' meshes are about as dense. The other methods are such single points on r²SCAN's lowest structures, scaled to their own volume of NiAl: PBEsol (360 eV, lengths × 0.9993) and RPBE (360 eV, lengths × 1.0186). Neighbours are an element's atoms up to 1.25 times as far as its nearest. A Bader charge is left out where the program warned that the basins are ill-defined. A segregation energy is a form's energy less that of the guest's lowest form in the perfect crystal, so a negative one means that the boundary binds it. The perfect crystal's lowest form was also relaxed in r²SCAN in a cell of 432 sites. That changes its lowest energy by -0.12 eV in r²SCAN, and the segregation energies count from there. PBEsol and RPBE take r²SCAN's change. Whether the guest would dissolve or precipitate isn't tested.", "known_errors": "In our tests on 6 cases in conducting compounds, twice the area moved the lowest segregation energy by 0.03 eV on average (3% of the mean size, and at most 0.05 eV), and the change in the work of separation by 0.02 eV on average (2% of the mean size, and at most 0.03 eV). Harder searches on other potentials found a form over 0.05 eV lower, in the bulk or at the boundary, in 1 of 20 random cases, and on the faces in 1 of 20. The wider cells were of NiAl, RuAl and TiN, the searches were in those, ZrN and TaN, and neither had a silicide or an antisite. ", "lab_check": "Too few measurements could be compared to pass or fail our segregation energies in conducting compounds. Against the only one, a loosely measured free energy in NiAl, r²SCAN bound the guest too strongly, by 438% of the measured size.", "clean_boundary": {"method": "r²SCAN", "crystal": "CsCl type", "sigma": 5, "disorientation_deg": 36.87, "energy_J_m2": 1.189, "excess_volume_A": 0.34, "work_of_separation_J_m2": 3.28, "roomiest_hole_radius_A": 1.98, "roomiest_hole_radius_in_the_bulk_A": 1.6, "repeat_in_coincidence_cells": 1, "found_by": "A search of 932 trials on interatomic potentials, ranked by the learned PET-MAD, varied the grains' slide, the boundary's number of atoms and its repeat, at the crystal's composition. r²SCAN relaxed the lowest candidates, and this is the lowest of those that ended soundly, or the simplest that ties with it."}, "in_the_perfect_crystal": [{"form": "in place of Ni", "r²SCAN": {"site_without_the_guest": {"neighbours": "8 Al at a mean 2.48 Å and 6 Ni at a mean 2.86 Å", "Voronoi_volume_A3": 11.7}, "guest_to_neighbours_A": {"Al": [2.56, 2.56, 2.56, 2.56, 2.56, 2.56, 2.56, 2.56], "Ni": [2.89, 2.89, 2.89, 2.89, 2.9, 2.9]}, "guest_Voronoi_volume_A3": 12.7, "largest_move_of_the_host_A": 0.08, "guest_Bader_charge_e": -3.3}}], "at_the_boundary": [{"form": "in place of Ni, 1.6 Å from the plane (the tightest site)", "such_places_per_nm2": 5.45, "r²SCAN": {"site_without_the_guest": {"neighbours": "6 Al at a mean 2.41 Å and 6 Ni at a mean 2.69 Å", "Voronoi_volume_A3": 11.3}, "guest_off_that_site_A": 0.42, "guest_to_neighbours_A": {"Ni": [2.42, 2.42, 2.94, 2.94, 2.96, 2.98], "Al": [2.55, 2.55, 2.57, 2.57, 2.69, 2.7, 2.98]}, "guest_Voronoi_volume_A3": 13.2, "largest_move_of_the_host_A": 0.33, "guest_Bader_charge_e": -1.95, "segregation_energy_eV": -0.36}}, {"form": "in place of Ni, 0.3 Å from the plane", "such_places_per_nm2": 5.45, "r²SCAN": {"site_without_the_guest": {"neighbours": "6 Al at a mean 2.48 Å and 6 Ni at a mean 2.72 Å", "Voronoi_volume_A3": 12.1}, "guest_to_neighbours_A": {"Ni": [2.43, 2.43, 2.66, 2.71, 2.71, 2.93], "Al": [2.57, 2.57, 2.61, 2.72, 2.72, 2.83]}, "guest_Voronoi_volume_A3": 13.4, "largest_move_of_the_host_A": 0.28, "segregation_energy_eV": -0.23}}, {"form": "in place of Ni, 2.6 Å from the plane (the roomiest site)", "such_places_per_nm2": 5.45, "r²SCAN": {"site_without_the_guest": {"neighbours": "8 Al at a mean 2.50 Å and 5 Ni at a mean 2.84 Å", "Voronoi_volume_A3": 12.1}, "guest_to_neighbours_A": {"Al": [2.56, 2.56, 2.59, 2.59, 2.6, 2.6, 2.61, 2.61], "Ni": [2.79, 2.84, 2.9, 2.9, 3.02]}, "guest_Voronoi_volume_A3": 13.2, "largest_move_of_the_host_A": 0.14, "guest_Bader_charge_e": -3.25, "segregation_energy_eV": -0.12}}, {"form": "in place of Ni, 2.7 Å from the plane", "such_places_per_nm2": 5.45, "r²SCAN": {"site_without_the_guest": {"neighbours": "8 Al at a mean 2.51 Å and 6 Ni at a mean 2.82 Å", "Voronoi_volume_A3": 11.9}, "guest_to_neighbours_A": {"Al": [2.57, 2.57, 2.59, 2.59, 2.63, 2.63, 2.67, 2.67], "Ni": [2.62, 2.74, 2.86, 2.86, 2.95, 3.04]}, "guest_Voronoi_volume_A3": 13.0, "largest_move_of_the_host_A": 0.23, "guest_Bader_charge_e": -2.49, "segregation_energy_eV": 0.01}}, {"form": "in place of Ni, 1.6 Å from the plane", "such_places_per_nm2": 5.45, "r²SCAN": {"site_without_the_guest": {"neighbours": "7 Al at a mean 2.44 Å and 5 Ni at a mean 2.84 Å", "Voronoi_volume_A3": 12.1}, "guest_to_neighbours_A": {"Al": [2.47, 2.58, 2.58, 2.59, 2.6, 2.63, 2.64], "Ni": [2.76, 2.85, 2.89, 2.9, 3.03]}, "guest_Voronoi_volume_A3": 14.0, "largest_move_of_the_host_A": 0.34, "guest_Bader_charge_e": -2.57, "segregation_energy_eV": 0.14}}], "lowest_form": {"segregation_energy_eV": {"r²SCAN": -0.36, "PBEsol": -0.29, "RPBE": -0.21}, "agreement": "The methods agree on the sign. In r²SCAN, PBEsol and RPBE the boundary binds the guest. They span 0.15 eV, or 42% of the largest."}, "cohesion": {"method": "The cell is parted at the weakest cut that was found for the clean boundary (others may be as weak) by 13 Å of vacuum, with a dipole correction, and relaxed. The change in the work of separation is the guest's energy on the faces less that in its lowest form at the boundary (Rice and Wang's measure), so a positive one strengthens it and a negative one embrittles it. This is ideal brittle parting, with no plasticity, and it matters only as far as the guest gathers there. r²SCAN relaxed 4 of the potential's forms on the faces.", "lab_check": "Too few measurements could be compared to pass or fail our changes to cohesion in conducting compounds. r²SCAN had the right sign for 0 of 2 guests that mechanical tests find to strengthen NiAl's boundaries, or for 2 of 2 with the guest left where the cut finds it. No other compound was checked.", "doubts": ["Some of these results are doubtful; see the notes after them."], "with_the_guest_in_its_lowest_form_on_or_just_under_either_face": {"form": "in place of Ni, 0.8 Å beneath the outermost plane of a face that ends in Al and Ni, though open to the vacuum", "r²SCAN": {"site_without_the_guest": {"neighbours": "6 Al at a mean 2.46 Å and 5 Ni at a mean 2.86 Å"}, "guest_off_that_site_A": 0.34, "guest_to_neighbours_A": {"Ni": [2.51, 2.85, 2.85, 3.09, 3.12], "Al": [2.6, 2.6, 2.64, 2.64, 2.69, 2.69]}, "largest_move_of_the_host_A": 0.18, "guest_Bader_charge_e": -1.72, "change_in_work_function_eV": 0.13, "segregation_energy_eV": -0.57}, "change_in_work_of_separation_eV_per_guest": {"r²SCAN": -0.21, "PBEsol": -0.23, "RPBE": -0.1}, "at_this_coverage": {"r²SCAN": {"J_m2": -0.05, "percent_of_the_clean_work": -1.4}}, "agreement": "The methods agree on the sign. In r²SCAN, PBEsol and RPBE it lowers the work of separation of the boundary. They span 0.13 eV, or 57% of the largest."}, "with_the_guest_left_where_that_cut_finds_it": {"form": "in place of Ni, 0.4 Å beneath the outermost plane of a face that ends in Al, though open to the vacuum", "r²SCAN": {"site_without_the_guest": {"neighbours": "6 Al at a mean 2.40 Å and 4 Ni at a mean 2.82 Å"}, "guest_off_that_site_A": 0.32, "guest_to_neighbours_A": {"Al": [2.5, 2.5, 2.55, 2.55, 2.62, 2.62], "Ni": [2.9, 2.91, 2.96, 3.01]}, "largest_move_of_the_host_A": 0.19, "guest_Bader_charge_e": -2.54, "change_in_work_function_eV": 0.04, "segregation_energy_eV": 0.04}, "change_in_work_of_separation_eV_per_guest": {"r²SCAN": 0.4, "PBEsol": 0.4, "RPBE": 0.34}, "at_this_coverage": {"r²SCAN": {"J_m2": 0.09, "percent_of_the_clean_work": 2.7}}, "agreement": "The methods agree on the sign. In r²SCAN, PBEsol and RPBE it raises the work of this parting, which isn't the easiest. They span 0.06 eV, or 15% of the largest."}, "notes_on_the_results": {"doubts": ["In r²SCAN, on the faces, the cell without the guest is magnetic, which may be an artefact."]}}, "structure": {"about": "The lowest form at the boundary, relaxed in r²SCAN, in Å, from the guest outwards. The boundary is normal to z.", "cell": [[5.728, 6.404, 0.0], [-5.728, 6.404, 0.0], [0.0, 0.0, 28.848]], "atoms": "W 0.00 0.00 0.00; Ni 1.75 -0.52 -1.59; Ni -1.75 -0.52 -1.58; Al 1.56 1.98 -0.42; Al -1.57 1.97 -0.42; Al 1.49 -1.96 0.74; Al -1.50 -1.96 0.74; Al -1.42 0.67 2.19; Al 1.42 0.67 2.19; Ni 2.91 0.06 0.44; Ni -2.91 0.06 0.45; Ni 0.00 2.58 1.44; Ni 0.00 -1.29 2.68; Al 0.00 -2.30 -1.90; Al 0.00 0.15 -3.21; Ni 1.42 2.07 -2.80; Ni -1.42 2.07 -2.80; Ni 0.00 -3.82 1.49; Ni 2.89 2.60 1.50; Ni -2.90 2.60 1.50; Ni 2.86 -1.30 2.76; Ni -2.87 -1.30 2.76; Ni 0.00 1.32 4.09; Al 2.93 -2.49 -2.00; Al -2.93 -2.49 -2.00; Al 0.00 3.95 -1.98; Al 2.96 0.26 -3.41; Al -2.96 0.26 -3.41; Ni 1.48 -1.69 -3.94; Ni -1.48 -1.69 -3.94; Ni 4.33 -0.52 -1.55; Ni -4.33 -0.52 -1.55; Al 1.42 4.51 0.73; Al -1.42 4.51 0.73; Al -1.39 -4.58 -0.44; Al 1.39 -4.59 -0.44; Al 1.42 -3.17 3.43; Al -1.42 -3.17 3.43; Al 1.43 3.22 3.41; Al -1.43 3.22 3.41; Al 4.31 0.67 2.24; Al -4.31 0.67 2.24; Al -1.43 -0.62 4.69; Al 1.43 -0.62 4.69; Ni -2.85 1.32 4.08; Ni 2.85 1.32 4.08; Ni -1.39 -4.20 -2.80; Ni 1.39 -4.20 -2.80; Al 0.00 2.78 -4.64; Ni -1.41 0.85 -5.22; Ni 1.41 0.85 -5.22; Ni 0.00 5.08 2.75; Al 0.00 -3.55 -4.65; Ni 0.00 -2.52 5.33; Al 0.00 -1.05 -5.87; Al 2.85 2.80 -4.64; Al -2.85 2.80 -4.64; Ni 1.40 4.69 -3.96; Ni -1.41 4.69 -3.96; Ni 0.00 -6.36 0.43; Al 4.30 -0.62 4.70; Al -4.30 -0.62 4.70; Al -1.43 1.95 6.00; Al 1.43 1.95 6.00; Ni 0.00 -5.07 4.12; Ni -2.87 -2.52 5.32; Ni 2.87 -2.52 5.32; Ni 0.00 3.88 5.31; Ni 0.00 0.00 6.63; Al 2.88 -1.03 -5.90; Al -2.88 -1.03 -5.90; Ni 4.33 0.93 -5.30; Ni -4.33 0.93 -5.30; Al 0.00 -6.16 -3.35; Ni -2.86 0.01 6.63; Ni 2.86 0.01 6.63; Ni 1.45 -2.94 -6.53; Ni -1.45 -2.94 -6.53; Al 0.00 1.52 -7.18; Ni 1.42 3.46 -6.52; Ni -1.42 3.46 -6.52; Al -1.44 -4.45 6.00; Al 1.44 -4.45 6.00; Al -1.43 -1.91 7.26; Al 1.43 -1.91 7.26; Al -2.85 1.53 -7.19; Al 2.85 1.53 -7.19; Ni -1.43 -0.40 -7.80; Ni 1.43 -0.40 -7.80; Al 0.00 5.38 -5.90; Ni 0.00 2.56 7.91; Al -1.43 4.50 7.26; Al 1.43 4.50 7.26; Al 0.00 -4.86 -7.22; Al -1.43 0.65 8.56; Al 1.43 0.65 8.56; Al 0.00 -2.33 -8.45; Ni -2.86 2.56 7.91; Ni 2.86 2.56 7.91; Ni 0.00 -3.85 7.92; Ni -4.30 -0.38 -7.82; Ni 4.30 -0.38 -7.83; Ni 0.00 -6.39 6.64; Al -2.87 -2.32 -8.45; Al 2.87 -2.33 -8.45; Ni 0.00 -1.26 9.19; Al 0.00 4.08 -8.45; Ni -1.42 2.15 -9.13; Ni 1.42 2.15 -9.13; Al -4.29 0.65 8.56; Al 4.29 0.66 8.56; Ni -2.86 -1.26 9.19; Ni 2.86 -1.26 9.19; Al 0.00 0.24 -9.74; Al -2.85 0.24 -9.75; Al 2.86 0.24 -9.75; Ni -1.44 -4.25 -9.14; Ni 1.44 -4.25 -9.14; Al -1.43 -3.19 9.79; Al 1.43 -3.19 9.79; Al -1.43 3.22 9.79; Al 1.43 3.22 9.79; Ni 0.00 5.15 9.19; Ni 0.00 1.33 10.50; Ni 1.43 -1.70 -10.35; Ni -1.43 -1.70 -10.35; Ni -2.86 1.33 10.50; Ni 2.86 1.33 10.50; Al -1.43 -0.61 11.12; Al 1.43 -0.61 11.12; Al 0.00 2.81 -11.04; Ni 1.43 4.71 -10.35; Ni -1.43 4.71 -10.35; Al 0.00 -6.15 -9.75; Al 0.00 -3.59 -11.04; Ni 0.00 -5.07 10.50; Al -2.86 2.81 -11.04; Al 2.86 2.81 -11.04; Ni -1.43 0.94 -11.69; Ni 1.43 0.94 -11.69; Ni 0.00 -2.54 11.62; Al -4.29 -0.61 11.12; Al 4.30 -0.61 11.12; Ni -2.86 -2.54 11.62; Ni 2.87 -2.53 11.62; Ni 0.00 3.87 11.62; Al 0.00 -1.04 -12.22; Ni -4.29 0.94 -11.69; Ni 4.29 0.94 -11.69; Al -2.86 -1.04 -12.23; Al 2.86 -1.04 -12.23; Al -1.43 2.05 12.49; Al 1.43 2.05 12.49; Ni 0.00 0.14 12.89; Ni -2.86 0.14 12.89; Ni 2.87 0.14 12.89; Al -1.43 -4.35 12.49; Al 1.43 -4.35 12.49; Al 0.00 5.36 -12.23; Ni -1.43 -2.97 -12.98; Ni 1.43 -2.97 -12.98; Ni -1.43 3.44 -12.97; Ni 1.43 3.44 -12.97; Al 0.00 1.55 -13.72; Ni -1.43 -0.40 -14.01; Ni 1.43 -0.40 -14.01; Al -2.86 1.55 -13.72; Al 2.87 1.55 -13.72; Al 0.00 -2.18 13.98; Ni 0.00 -6.26 12.89; Al -2.86 -2.18 13.98; Al 2.87 -2.18 13.98; Al 0.00 -4.86 -13.72; Al 0.00 4.22 13.98; Ni -4.29 -0.40 -14.01; Ni 4.30 -0.40 -14.01"}, "run_times": ["relaxations with the learned potential PET-MAD, which propose the guest's sites, 3 runs (128 to 176 atoms): 65 to 374 s each on 16 vCPUs (AMD EPYC).", "r²SCAN relaxation, 10 runs (128 to 176 atoms): 71 to 392 s each on 8 vCPUs (AMD EPYC, Intel Xeon).", "r²SCAN single point, with a search for lower electronic states, in the DFT code, 3 runs (128 to 176 atoms): 30 to 138 s each on one H200.", "r²SCAN single point, with a search for lower electronic states, in the DFT code, 7 runs (128 to 432 atoms): 38 to 159 s each on one H100.", "PBEsol stresses of the perfect crystal, for its lattice, in the DFT code (2 atoms): 5 s on 16 vCPUs (AMD EPYC).", "PBEsol single point, with a search for lower electronic states, in the DFT code, 2 runs (128 to 176 atoms): 21 to 23 s each on one H200.", "PBEsol single point, with a search for lower electronic states, in the DFT code, 2 runs (128 to 176 atoms): 56 to 524 s each on 16 vCPUs (AMD EPYC, AMD EPYC 9755).", "RPBE stresses of the perfect crystal, for its lattice, in the DFT code (2 atoms): 7 s on 16 vCPUs (AMD EPYC).", "RPBE single point, with a search for lower electronic states, in the DFT code, 3 runs (128 to 176 atoms): 18 to 34 s each on one H200.", "RPBE single point, with a search for lower electronic states, in the DFT code, 2 runs (128 to 176 atoms): 88 to 552 s each on 16 vCPUs (AMD EPYC, AMD EPYC 9755).", "r²SCAN single point, with a search for lower electronic states, in the DFT code, 6 runs (176 atoms): 771 to 1,227 s each on 16 vCPUs (AMD EPYC, Intel Xeon, Intel Xeon 6975P-C).", "r²SCAN relaxation, 3 runs (176 to 432 atoms): 12 to 21 s each on one H100.", "r²SCAN relaxation, 4 runs (176 atoms): 238 to 463 s each on 16 vCPUs (Intel Xeon 6975P-C, Intel Xeon Platinum 8488C).", "PBEsol single point, with a search for lower electronic states, in the DFT code, 3 runs (176 atoms): 36 to 49 s each on one H100.", "RPBE single point, with a search for lower electronic states, in the DFT code, 2 runs (176 atoms): 38 to 54 s each on one H100."]}